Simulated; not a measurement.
{"material": "amorphous Ta₅₃Si₂₅Hf₂₂ oxide", "family": "optical oxide films and glasses", "design": {"base": "Ta", "second": "Si", "second_percent": 25, "third": "Hf", "third_percent": 22, "fourth": null, "fourth_percent": 0}, "nominal_atomic_percent": {"Hf": 6.74, "O": 69.37, "Si": 7.66, "Ta": 16.23}, "method": "The learned potential PET-MAD-S 1.6 cooled 6 melts of about 98 atoms (starting temperature 4000 to 4500 K) at 87 to 99 K/ps, with its pressure corrected to DFT's, to 45% of their starting temperature, and then to 300 K in a few ps. r²SCAN+rVV10 then relaxed each glass's atoms and volume at 0 K. Springs kept the hot anions from pairing. So fast a quench leaves more disorder than a real glass has, and the composition may really crystallise or unmix. VASP then calculated the cells in r²SCAN+rVV10 at one k-point, without spin. A cell counts as relaxed if no force is over 0.15 eV/Å. A learned potential proposes how the ions follow a strain or a field, and directions in which it slides are pinned. That can leave one cell's modulus a fifth too high. The moduli are Voigt's averages, an upper bound. Neighbours are counted within 1.32 times the cation's usual distance to its three nearest anions, and their means are over the cations. The mean bond length averages each kind of bond's median. The formation energy is from the elements' crystals and molecules, whose runs had their own cutoff and k-meshes, with no correction. The electrons' responses are plain r²SCAN's. The spectrum is of independent electrons on a finer mesh, with the empty bands raised by HSE06's shift. Tauc's line is fitted where α is 30,000 to 200,000 per cm, and no gap is given where it ends well below the cells' lowest transitions. The index is at 633 nm, from ε∞ in a finite field, with that spectrum's dispersion.", "check_against_measurements": {"summary": "Against measurements on dense films and bulk glasses of oxides and oxynitrides, this method's mean error, and its root-mean-square error in a change, were: density 1% low and 5% (45 cases); Young's modulus 18% low and 21% (29 cases); index 1% high and 3% (34 cases); dielectric constant κ 3% low and 37% (76 cases); Tauc gap 13% low and 23% (31 cases, and 1 with no value). Over amorphous materials of all sorts, they were 1% high and 2% for 50 bond lengths, and 1% high and 13% for 53 coordination numbers. No formation energy or thermal conductivity was compared.", "properties": {"density": {"bar": "met", "least_change_taken_as_resolved": "12%"}, "Young's modulus": {"bar": "missed, with an error in a change of 21% (23% among films), against a bar of 11% and 64% for predicting no change", "least_change_taken_as_resolved": "26%"}, "refractive index": {"bar": "missed, with an error in a change of 4.1% among films, against a bar of 3.5% and 19% for predicting no change", "least_change_taken_as_resolved": "7%"}, "dielectric constant κ": {"bar": "missed, with an error in a change of 37% (45% among films), against a bar of 15% and 90% for predicting no change", "least_change_taken_as_resolved": "57%"}, "Tauc gap": {"bar": "missed, with an error in a change of 23%, against a bar of 9% and 39% for predicting no change", "least_change_taken_as_resolved": "26%"}, "mean bond length": {"bar": "missed, with an error in a change of 2.7% among films, against a bar of 2% and 22% for predicting no change", "least_change_taken_as_resolved": "4%"}, "mean coordination number": {"bar": "missed, with an error in a change of 13% (15% among films), against a bar of 10% and 69% for predicting no change", "least_change_taken_as_resolved": "17%"}}}, "density_g_per_cm3": {"mean": 6.555, "standard_error": 0.125, "cells": 6}, "youngs_modulus_gpa": {"mean": 95.972, "standard_error": 5.277, "cells": 6}, "refractive_index": {"mean": 1.948, "standard_error": 0.014, "cells": 4}, "static_dielectric_constant": {"mean": 13.261, "standard_error": 0.445, "cells": 4}, "tauc_gap_ev": {"mean": 5.03, "standard_error": 0.054, "cells": 4}, "mean_coordination": {"mean": 5.271, "standard_error": 0.061, "cells": 6}, "mean_bond_length_angstrom": {"mean": 1.921, "standard_error": 0.008, "cells": 6}, "formation_energy_ev_per_atom": {"mean": -3.132, "standard_error": 0.007, "cells": 6}, "reuss_lower_bound_on_youngs_modulus_gpa": 87.624, "neighbours": {"Hf": {"O": {"number": 6.025, "median_distance_angstrom": 2.084}}, "O": {"Hf": {"number": 0.588, "median_distance_angstrom": 2.084}, "Si": {"number": 0.439, "median_distance_angstrom": 1.626}, "Ta": {"number": 1.3, "median_distance_angstrom": 1.948}}, "Si": {"O": {"number": 4.0, "median_distance_angstrom": 1.626}}, "Ta": {"O": {"number": 5.552, "median_distance_angstrom": 1.948}}}, "spectrum": {"note": "Near and below the gap it includes the defect states that so fast a quench leaves.", "photon_energy_ev": [4.0, 4.5, 5.0, 5.5, 6.0, 6.5, 7.0, 7.5, 8.0], "epsilon_2": [0.0, 0.0, 0.024, 0.493, 1.976, 3.276, 3.995, 4.209, 4.036]}, "notes_on_the_results": {"remarks": ["HSE06's highest filled and lowest empty levels at Γ, which may be a defect's, lie 4.97, 4.87, 4.98, 5.10 eV apart in the cells. It puts the six levels on each side of the gap 1.10 eV further apart, on average, than r²SCAN does.", "Tauc's line is fitted to the cells' mean r²SCAN spectrum of independent electrons, raised by that much, where α is 30,000 to 200,000 cm⁻¹. α first reaches 10,000 cm⁻¹ at 5.20 eV and 100,000 cm⁻¹ at 5.65 eV.", "The cells' own indices are 1.943, 1.971, 1.911, 1.966, and those cells' mean density is 6.663 g/cm³."]}, "run_times": ["melt and quench on the learned potential PET-MAD-S 1.6 (with VASP's single points, to correct its pressure), 6 runs (98 to 101 atoms): 5,928 to 7,051 s each on 4 vCPUs (AMD EPYC).", "r²SCAN+rVV10 relaxation in VASP, 6 runs (98 to 101 atoms): 376 to 1,154 s each on 16 vCPUs (AMD EPYC, Intel Xeon).", "r²SCAN response to a field in VASP, 4 runs (98 to 101 atoms): 1,609 to 3,126 s each on 16 vCPUs (AMD EPYC, Intel Xeon).", "r²SCAN response to a field in VASP (again, by damped steps, as the Born charges had missed their sum rule) (101 atoms): 1,996 s on 16 vCPUs (Intel Xeon).", "r²SCAN+rVV10 force constants in VASP, 4 runs (98 to 101 atoms): 703 to 1,153 s each on 16 vCPUs (AMD EPYC, Intel Xeon).", "r²SCAN+rVV10 elastic constants in VASP, 6 runs (98 to 101 atoms): 938 to 1,297 s each on 16 vCPUs (AMD EPYC, Intel Xeon).", "HSE06 levels in VASP, 4 runs (98 to 101 atoms): 173 to 264 s each on 16 vCPUs (AMD EPYC).", "r²SCAN optical spectrum in VASP, 4 runs (98 to 101 atoms): 646 to 1,151 s each on 16 vCPUs (AMD EPYC, Intel Xeon)."]}